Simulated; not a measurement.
{"material": "Fddd TiSi₂(010) on Pm-3m ScAl₃(100)", "family": "joints between two conductors", "design": {"substrate": "ScAl3", "film": "TiSi2", "fit": 1}, "method": "One abrupt interface between two stoichiometric slabs in vacuum, at 0 K, with the film strained to the substrate. Indices are on the axes of each space group's standard setting. Each crystal was relaxed beforehand in r²SCAN+rVV10 in VASP. The learned potential PET-MAD ranked its faces and endings, and with D3 chose the arrangement, and but for magnetic metals and some other magnets set the film's thinning and inner displacements and each slab's far face, which DFT holds as they are. r²SCAN+rVV10 in our DFT code (PAW, 480 eV, dipole correction) relaxed up to 6 Å on each side of the interface, and the same atoms of each slab alone, for up to three pairs of endings. The values are those of the pair with the highest work of separation less the cost of its two cuts, which is the potential's less what the bare slabs gain in DFT.", "check_against_measurements": {"summary": "The works were compared with published values for 30 pairs. The 6 pairs of solid elements, whose values rest on estimated surface energies, were 0.27 J/m² off (root mean square), but the 24 of a metal on a carbide, nitride or boride, mostly measured as liquid drops and then raised by 28% (the median by which the solid metals' calculated surface energies exceed their liquids' measured surface tensions), were 1.3 J/m² too high on average, and their differences hardly beat predicting none (1.15 against 1.26 J/m²). The work functions of 41 faces, nearly all of elements, were 0.31 eV off, and 0.11 eV too low on average. Works between other compounds, and the distance, are unchecked. About a fifth of the library was added after this comparison: most of its magnets, ordered alloys and semimetals, every crystal of over 24 atoms, and those with Pr, Nd or a noble gas.", "properties": {"work of separation": {"bar": "missed, with an error in a change of 1.18 J/m², against a bar of 0.45 and 1.44 for predicting no change", "least_change_taken_as_resolved": "1.45 J/m²"}, "contact potential": {"bar": "missed, with an error in a change of 0.41 eV, against a bar of 0.30 and 0.82 for predicting no change", "least_change_taken_as_resolved": "0.45 eV"}}}, "warnings": ["Nothing tests how far the two crystals would react in time, or whether this interface could be grown. Other faces, endings or oxygen contents can give very different values."], "substrate": {"formula": "ScAl3", "space_group": "Pm-3m", "lattice_lengths_A": [4.079, 4.079, 4.079], "face": "(100)", "cells_in_the_ending": 1, "outer_planes_before_relaxing": "ScAl, Al₂ at 2.0 Å", "on_the_relaxed_bare_face": "each element's outermost atom lies at a depth of 0.0 Å for Sc and 0.1 Å for Al", "bare_work_function_eV": 3.72}, "film": {"formula": "TiSi2", "space_group": "Fddd", "lattice_lengths_A": [4.777, 8.226, 8.508], "face": "(010)", "cells_in_the_ending": 1, "outer_planes_before_relaxing": "Si, Ti at 0.7 Å, Si at 1.4 Å, Si at 2.1 Å", "on_the_relaxed_bare_face": "each element's outermost atom lies at a depth of 0.0 Å for Si and 0.5 Å for Ti", "note": "The lattice lengths are the unstrained crystal's, and the bare levels the strained film's.", "bare_work_function_eV": 4.5}, "fit": "5 cells of TiSi₂(010) on 6 of ScAl₃(100), with [30-1] along [010], in 99.9 Å² and 162 atoms; the film is strained by +0.9% and −2.6% in the plane and +0.5% along its normal", "values": {"work_of_separation_J_per_m2": 2.52, "shortest_distance_across_A": 2.41, "contact_potential_eV": 0.77}, "standard_errors": {}, "definitions": {"work_of_separation_J_per_m2": "The energy to part the interface into two relaxed slabs, with the film still strained.", "shortest_distance_across_A": "The shortest distance between an atom of the substrate and one of the film.", "contact_potential_eV": "The film's work function less the substrate's, on the bare faces that join."}, "search": ["the learned potential PET-MAD, with D3's dispersion, relaxed 32 placings of 2 pairs of endings, and has a work of separation of 2.75 J/m² for this one", "ScAl₃ ends, before relaxing and in one cell of its face, in ScAl, Al₂ at 2.0 Å", "TiSi₂ ends, before relaxing and in one cell of its face, in Si, Ti at 0.7 Å, Si at 1.4 Å, Si at 2.1 Å"], "other_endings": ["in the same DFT with ScAl₃ ending in Al₂, ScAl at 2.0 Å, which ranks 0.16 J/m² behind: contact potential +0.09 eV and work of separation 2.36 J/m², with a bare work function of 4.40 eV for ScAl₃ and Si–Al nearest across (its joined cell's furthest atom, of Si, moved 0.98 Å)"], "bonding": "shortest distance across 2.41 Å (Si–Al, the film's atom first); contacts within 1.17 times their covalent radii and 0.7 Å of both atoms' shortest: Si–Al 5.0 per nm² at 2.41–2.66 Å, Ti–Al 5.0 per nm² at 2.66–3.04 Å, Si–Sc 14.0 per nm² at 2.72–3.24 Å, Ti–Sc 8.0 per nm² at 3.09–3.34 Å", "structure": {"cell_A": [[-8.159, 0.0, 0.0], [-4.079, -12.238, 0.0], [0.0, 0.0, 38.4]], "symbols": "Al Al Sc Al Al Al Sc Al Al Al Sc Al Al Al Sc Al Al Al Sc Al Al Al Sc Al Al Al Sc Al Al Al Sc Al Al Al Sc Al Al Al Sc Al Al Al Sc Al Al Al Sc Al Al Al Sc Al Al Al Sc Al Al Al Sc Al Al Al Sc Al Al Al Sc Al Al Al Sc Al Si Ti Si Si Ti Si Si Ti Si Si Ti Si Si Ti Si Si Ti Si Si Ti Si Si Ti Si Si Ti Si Si Ti Si Si Ti Si Si Ti Si Si Ti Si Si Ti Si Si Ti Si Si Ti Si Si Ti Si Si Ti Si Si Ti Si Si Ti Si Si Ti Si Si Ti Si Si Ti Si Si Ti Si Si Ti Si Si Ti Si Si Ti Si Si Ti Si Si Ti Si Si Ti Si", "substrate_atoms": 72, "positions_from_the_learned_potential_A": [[-8.16, -6.12, 7.48], [-6.12, -8.16, 7.48], [-8.16, -8.16, 9.58], [-6.12, -6.12, 9.52], [-8.16, -6.12, 11.61], [-6.12, -8.16, 11.61], [-8.15, -8.15, 13.63], [-6.12, -6.11, 13.66], [-8.15, -6.13, 15.74], [-6.11, -8.13, 15.7], [-8.12, -8.32, 17.81], [-6.14, -6.1, 17.58], [-8.16, -2.04, 7.48], [-6.12, -4.08, 7.48], [-8.16, -4.08, 9.58], [-6.12, -2.04, 9.52], [-8.16, -2.04, 11.61], [-6.12, -4.08, 11.61], [-8.16, -4.08, 13.66], [-6.12, -2.04, 13.67], [-8.16, -2.03, 15.72], [-6.1, -4.04, 15.74], [-8.14, -4.04, 17.89], [-6.1, -1.86, 17.53], [-4.08, -6.12, 7.48], [-10.2, -8.16, 7.48], [-4.08, -8.16, 9.58], [-2.04, -6.12, 9.52], [-4.08, -6.12, 11.61], [-10.2, -8.16, 11.61], [-4.08, -8.14, 13.63], [-10.2, -6.12, 13.68], [-4.08, -6.13, 15.75], [-10.21, -8.19, 15.67], [-4.15, -8.17, 17.94], [-10.15, -6.29, 17.56], [-4.08, -2.04, 7.48], [-2.04, -4.08, 7.48], [-4.08, -4.08, 9.58], [-2.04, -2.04, 9.52], [-4.08, -2.04, 11.61], [-2.04, -4.08, 11.61], [-4.08, -4.08, 13.66], [-2.04, -2.05, 13.66], [-4.07, -2.04, 15.74], [-2.03, -4.12, 15.74], [-4.05, -4.1, 17.94], [-2.03, -2.04, 17.57], [-8.16, -10.2, 7.48], [-6.12, -12.24, 7.48], [-4.08, -0.0, 9.58], [-6.12, -10.2, 9.52], [-8.16, -10.2, 11.61], [-6.12, -12.24, 11.61], [-4.08, -0.01, 13.63], [-6.12, -10.2, 13.65], [-8.19, -10.21, 15.66], [-2.04, -0.02, 15.69], [-8.11, -12.13, 17.82], [-6.09, -10.2, 17.43], [-4.08, -10.2, 7.48], [-10.2, -12.24, 7.48], [-0.0, -0.0, 9.58], [-10.2, -10.2, 9.52], [-4.08, -10.2, 11.61], [-10.2, -12.24, 11.61], [-0.0, -0.01, 13.63], [-10.2, -10.19, 13.63], [-4.08, -10.18, 15.67], [-10.21, -12.2, 15.66], [-4.14, -12.2, 17.85], [-10.3, -10.2, 17.55], [-5.14, -0.44, 30.92], [-1.96, -0.4, 30.35], [-8.04, -11.31, 29.41], [-3.99, -1.6, 29.1], [-6.03, -0.37, 28.28], [-1.94, -0.37, 27.58], [-8.07, -11.39, 26.91], [-3.99, -1.59, 26.28], [-6.03, -0.37, 25.52], [-1.95, -0.37, 24.94], [-8.07, -11.39, 24.18], [-3.99, -1.59, 23.5], [-6.03, -0.37, 22.85], [-1.94, -0.37, 22.24], [-8.05, -1.57, 21.35], [-3.99, -1.58, 20.92], [-6.03, -0.38, 20.09], [-2.07, -0.34, 19.71], [-1.06, -2.88, 30.92], [-6.04, -2.85, 30.35], [-8.04, -1.52, 29.41], [-8.07, -4.05, 29.1], [-1.95, -2.81, 28.28], [-6.02, -2.82, 27.58], [-8.07, -1.6, 26.91], [-8.07, -4.04, 26.28], [-1.95, -2.82, 25.52], [-6.03, -2.82, 24.94], [-8.06, -1.59, 24.16], [-8.06, -4.04, 23.49], [-1.95, -2.81, 22.86], [-6.01, -2.82, 22.23], [-3.97, -4.05, 21.06], [-8.05, -4.0, 20.84], [-1.93, -2.77, 20.14], [-6.01, -2.89, 19.71], [-9.21, -7.78, 30.92], [-6.04, -7.75, 30.35], [-8.04, -6.42, 29.41], [-8.07, -8.94, 29.1], [-10.11, -7.71, 28.28], [-6.02, -7.71, 27.58], [-8.07, -6.49, 26.91], [-8.07, -8.94, 26.28], [-10.11, -7.71, 25.52], [-6.03, -7.71, 24.94], [-8.07, -6.49, 24.15], [-8.07, -8.95, 23.59], [-10.11, -7.72, 22.83], [-6.01, -7.71, 22.25], [-4.01, -8.96, 21.04], [-8.04, -8.79, 21.15], [-10.07, -7.71, 20.08], [-6.24, -7.71, 19.72], [-5.14, -5.33, 30.92], [-1.96, -5.3, 30.35], [-3.96, -3.97, 29.41], [-3.99, -6.5, 29.1], [-6.03, -5.26, 28.28], [-1.94, -5.27, 27.58], [-3.99, -4.04, 26.91], [-3.99, -6.49, 26.28], [-6.03, -5.26, 25.52], [-1.95, -5.26, 24.94], [-3.98, -4.04, 24.15], [-3.98, -6.49, 23.49], [-6.02, -5.26, 22.86], [-1.96, -5.25, 22.24], [-8.06, -6.41, 21.34], [-3.97, -6.51, 20.87], [-6.03, -5.29, 20.14], [-1.91, -5.18, 19.72], [-5.14, -10.23, 30.92], [-10.12, -10.19, 30.35], [-3.96, -8.86, 29.41], [-3.99, -11.39, 29.1], [-6.03, -10.16, 28.28], [-10.1, -10.16, 27.58], [-3.99, -8.94, 26.91], [-3.99, -11.39, 26.28], [-6.03, -10.16, 25.52], [-10.11, -10.16, 24.94], [-3.98, -8.94, 24.13], [-3.98, -11.38, 23.45], [-6.01, -10.16, 22.85], [-10.13, -10.16, 22.13], [-8.06, -11.45, 21.45], [-4.02, -11.4, 20.71], [-6.17, -10.15, 20.08], [-9.1, -10.25, 19.65]], "relaxed_positions_A": [[-8.16, -6.12, 7.48], [-6.12, -8.16, 7.48], [-8.16, -8.16, 9.58], [-6.12, -6.12, 9.52], [-8.16, -6.12, 11.61], [-6.12, -8.16, 11.61], [-8.15, -8.15, 13.64], [-6.11, -6.12, 13.67], [-8.13, -6.14, 15.75], [-6.11, -8.14, 15.72], [-8.13, -8.29, 17.9], [-6.12, -6.13, 17.64], [-8.16, -2.04, 7.48], [-6.12, -4.08, 7.48], [-8.16, -4.08, 9.58], [-6.12, -2.04, 9.52], [-8.16, -2.04, 11.61], [-6.12, -4.08, 11.61], [-8.15, -4.08, 13.68], [-6.11, -2.05, 13.68], [-8.16, -2.04, 15.74], [-6.11, -4.06, 15.75], [-8.13, -4.08, 17.94], [-6.11, -1.9, 17.55], [-4.08, -6.12, 7.48], [-10.2, -8.16, 7.48], [-4.08, -8.16, 9.58], [-2.04, -6.12, 9.52], [-4.08, -6.12, 11.61], [-10.2, -8.16, 11.61], [-4.08, -8.15, 13.65], [-10.19, -6.12, 13.68], [-4.08, -6.13, 15.76], [-10.19, -8.18, 15.68], [-4.09, -8.2, 17.9], [-10.15, -6.26, 17.59], [-4.08, -2.04, 7.48], [-2.04, -4.08, 7.48], [-4.08, -4.08, 9.58], [-2.04, -2.04, 9.52], [-4.08, -2.04, 11.61], [-2.04, -4.08, 11.61], [-4.07, -4.08, 13.68], [-2.04, -2.05, 13.66], [-4.05, -2.03, 15.75], [-2.02, -4.11, 15.76], [-4.05, -4.08, 17.97], [-2.02, -2.03, 17.62], [-8.16, -10.2, 7.48], [-6.12, -12.24, 7.48], [-4.08, -0.0, 9.58], [-6.12, -10.2, 9.52], [-8.16, -10.2, 11.61], [-6.12, -12.24, 11.61], [-4.08, -0.01, 13.65], [-6.12, -10.2, 13.64], [-8.17, -10.2, 15.68], [-2.04, -0.02, 15.71], [-8.15, -12.14, 17.89], [-6.11, -10.21, 17.48], [-4.08, -10.2, 7.48], [-10.2, -12.24, 7.48], [-0.0, -0.0, 9.58], [-10.2, -10.2, 9.52], [-4.08, -10.2, 11.61], [-10.2, -12.24, 11.61], [-0.0, -0.0, 13.65], [-10.2, -10.2, 13.64], [-4.1, -10.19, 15.68], [-10.19, -12.22, 15.68], [-4.1, -12.19, 17.86], [-10.27, -10.19, 17.53], [-5.18, -0.43, 31.03], [-2.01, -0.4, 30.46], [-8.08, -11.31, 29.52], [-4.03, -1.59, 29.21], [-6.07, -0.36, 28.39], [-1.98, -0.36, 27.69], [-8.11, -11.38, 27.02], [-4.03, -1.59, 26.39], [-6.07, -0.36, 25.62], [-1.99, -0.36, 25.05], [-8.1, -11.38, 24.27], [-4.03, -1.59, 23.61], [-6.08, -0.35, 22.93], [-1.97, -0.37, 22.31], [-8.1, -1.59, 21.46], [-4.01, -1.57, 20.95], [-6.07, -0.4, 20.2], [-2.03, -0.37, 19.69], [-1.1, -2.88, 31.03], [-6.08, -2.84, 30.46], [-8.08, -1.51, 29.52], [-8.11, -4.04, 29.21], [-1.99, -2.81, 28.39], [-6.06, -2.81, 27.69], [-8.11, -1.59, 27.02], [-8.11, -4.04, 26.39], [-1.99, -2.81, 25.62], [-6.07, -2.81, 25.05], [-8.1, -1.58, 24.25], [-8.11, -4.03, 23.61], [-1.99, -2.81, 22.94], [-6.06, -2.8, 22.3], [-4.02, -4.04, 21.21], [-8.09, -4.01, 20.89], [-1.96, -2.78, 20.23], [-6.03, -2.91, 19.74], [-9.26, -7.77, 31.03], [-6.08, -7.74, 30.46], [-8.08, -6.41, 29.52], [-8.11, -8.94, 29.21], [-10.15, -7.7, 28.39], [-6.06, -7.71, 27.69], [-8.11, -6.49, 27.02], [-8.11, -8.93, 26.39], [-10.15, -7.71, 25.62], [-6.07, -7.71, 25.05], [-8.11, -6.48, 24.25], [-8.11, -8.94, 23.64], [-10.16, -7.72, 22.92], [-6.04, -7.7, 22.33], [-4.06, -8.95, 21.11], [-8.03, -8.77, 21.1], [-10.11, -7.71, 20.2], [-6.06, -7.73, 19.72], [-5.18, -5.33, 31.03], [-2.01, -5.29, 30.46], [-4.0, -3.96, 29.52], [-4.03, -6.49, 29.21], [-6.07, -5.26, 28.39], [-1.98, -5.26, 27.69], [-4.03, -4.04, 27.02], [-4.03, -6.48, 26.39], [-6.07, -5.26, 25.62], [-1.99, -5.26, 25.05], [-4.02, -4.03, 24.25], [-4.02, -6.48, 23.61], [-6.07, -5.25, 22.94], [-2.0, -5.26, 22.32], [-8.09, -6.41, 21.45], [-4.02, -6.51, 21.0], [-6.07, -5.3, 20.23], [-2.03, -5.18, 19.75], [-5.18, -10.22, 31.03], [-10.16, -10.19, 30.46], [-4.0, -8.86, 29.52], [-4.03, -11.38, 29.21], [-6.07, -10.15, 28.39], [-10.14, -10.15, 27.69], [-4.03, -8.93, 27.02], [-4.03, -11.38, 26.39], [-6.07, -10.15, 25.62], [-10.15, -10.15, 25.05], [-4.02, -8.93, 24.24], [-4.02, -11.37, 23.57], [-6.05, -10.15, 22.92], [-10.16, -10.15, 22.2], [-8.09, -11.44, 21.52], [-4.05, -11.41, 20.75], [-6.18, -10.18, 20.14], [-9.21, -10.24, 19.71]], "largest_force_eV_per_A": 0.043}, "run_times": ["structure search with the learned potential PET-MAD and D3 (162 atoms): 391 s on 16 vCPUs (AMD EPYC).", "r²SCAN+rVV10 relaxation of a slab in our DFT code, 5 runs (72 to 162 atoms): 51 to 188 s each on 16 vCPUs (AMD EPYC).", "r²SCAN+rVV10 single point of a slab in our DFT code, 5 runs (72 to 162 atoms): 23 to 324 s each on 16 vCPUs (AMD EPYC, Intel Xeon)."]}